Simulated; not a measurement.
{"formula": "Li3PaTe4", "space_group": "P2/c", "property": "Bader charges", "method": {"name": "r²SCAN+rVV10, with Bader's analysis of the density", "program": "our DFT code", "known_error": "In our tests on over 100 crystals, our DFT code's and VASP's mean charges of an element differed by 0.01 e in the median, and by about 0.3 e at most, in perchlorates, where our DFT code's match a calculation with all the electrons."}, "notes": ["Sites are numbered by element in the order of the structure's list, and are given only where an element's atoms differ by 0.05 e or more.", "A Bader charge is not an oxidation state: in a salt it's usually smaller, and in an alloy it also counts how the atoms share the space.", "Our own script averages the atoms' charges, and gives any maximum of the density on a bond between two like atoms of a non-metal or metalloid to those atoms.", "The values leave out spin–orbit coupling.", "The remaining notes are on the crystal's structure and ground state.", "Few compounds of Pa have been made, so a missing competing phase is likelier than usual.", "Without spin–orbit coupling, a narrow gap in r²SCAN+rVV10 of a compound of Sb, Te, Hg or Tl can be too wide as well as too narrow.", "With spin–orbit coupling a gap in r²SCAN+rVV10 is usually too narrow, so it needn't be nearer the real one than the gap without."], "structure": {"cell": {"a": 7.339, "b": 8.55, "c": 7.415, "beta": 109.92}, "sites": [["Li", "2e", 0, 0.1155, 0.25], ["Li", "2e", 0, 0.6366, 0.25], ["Li", "2f", 0.5, 0.8842, 0.25], ["Pa", "2f", 0.5, 0.3547, 0.25], ["Te", "4g", 0.2432, 0.1231, 0.0025], ["Te", "4g", 0.2548, 0.3829, 0.501]], "relaxed_in": "r²SCAN+rVV10", "starting_structure": "a calculated one from the Alexandria database"}, "values": {"mean_charges_e": {"Li": 0.9, "Pa": 1.91, "Te": -1.15}, "charges_of_unlike_sites_e": {"Te1": -1.21, "Te2": -1.1}, "mean_basin_volumes_Å3": {"Li": 4.2, "Pa": 21.9, "Te": 46.0}}, "ground_state": {"method": "r²SCAN+rVV10", "program": "our DFT code", "energy_above_hull_meV_per_atom": 20, "magnetic_order": "none"}, "run_times": {"this_property": ["Our DFT code, r²SCAN+rVV10 single point with Bader charges (16 atoms, 90 k-points): 26 s on 16 vCPUs (Intel Xeon)."]}}